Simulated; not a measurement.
{"formula": "Ca4P2Te", "space_group": "Fd-3m", "property": "band gap", "method": {"name": "HSE06, without phonons or spin–orbit coupling, but for the values that name the coupling", "program": "dft", "known_error": "In our tests on 150 semiconductors to which it gave 1 to 4 eV, HSE06 missed the measured gap by 0.3 eV on average, and was up to about 1 eV too narrow in ionic ones."}, "notes": ["The change that spin–orbit coupling makes to the gap is from HSE06 made self-consistent with it."], "values": {"band_gap_eV": 2.27, "gap_type": "direct", "valence_top_at": "Γ", "conduction_bottom_at": "Γ", "least_direct_gap_eV": 2.27, "band_gap_with_spin_orbit_eV": 2.27, "least_direct_gap_with_spin_orbit_eV": 2.27}, "structure": {"origin_choice": 2, "cell": {"a": 12.287}, "sites": [["Ca", "32e", 0.2312, 0.2312, 0.2312], ["P", "16c", 0, 0, 0], ["Te", "8b", 0.375, 0.375, 0.375]], "relaxed_in": "r²SCAN+rVV10", "starting_structure": "a calculated one from the Alexandria database"}, "ground_state": {"method": "r²SCAN+rVV10", "program": "dft", "energy_above_hull_meV_per_atom": 77, "band_gap_eV": 1.84, "band_gap_with_spin_orbit_eV": 1.84, "magnetic_order": "none"}, "notes_on_the_results": {"notes": ["The valence bands are as high at L, to within 0.01 eV.", "The remaining notes are on the crystal's structure and ground state.", "The crystal's relaxation began in space group I4_1/amd with 14 atoms in the primitive cell, and ended within 0.03 Å of the higher symmetry of space group Fd-3m.", "The crystal lies 77 meV per atom above another structure of this formula, one built by analogy with a form of Ca₄Sb₂Te, in space group I-42d."]}, "run_times": {"this_property": ["HSE06 single point with band energies (14 atoms, 3×3×3 k-mesh, bands at 4 k-points): 23 s on 16 vCPUs (AMD EPYC).", "HSE06 single point (14 atoms, 2×2×2 k-mesh): 9 s on 16 vCPUs (AMD EPYC).", "HSE06+SOC single point (14 atoms, 2×2×2 k-mesh): 30 s on 16 vCPUs (AMD EPYC).", "Together these used 17 vCPU-minutes."]}}